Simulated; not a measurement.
{"formula": "WRu7", "space_group": "P-6m2", "property": "surface energy and work function", "of": {"face": "(1 0 -1 0)", "terminations": ["2 Ru, with WRu at 0.81 Å beneath it as cut", "2 Ru, with 2 Ru at 0.76 Å and WRu at 2.32 Å beneath it as cut"]}, "method": {"name": "r²SCAN on a slab", "program": "dft", "known_error": "In our r²SCAN tests, work functions were 0.2 eV too low on average and up to 0.7 (37 faces of 16 crystals), and five elements' mean surface energies within 21% of measurement; compounds' are untested."}, "notes": ["The surface stress is rough: in our test on one face of a metal, it went from 0.8 to 1.9 N/m with the mesh and the thickness.", "The cut breaks 42.8 Ru–Ru (2.67 to 2.78 Å) and 8.6 W–Ru (2.72 Å) bonds per nm², for the two new faces together.", "The slab's two sides differ, so its energy and stress are their means, and any pair of numbers is in the order of the terminations.", "The slab is bare and stoichiometric. A learned potential (PET-OMat) chose its cut and starting positions, from which r²SCAN relaxed it, with its middle held. A reconstruction may have been missed, and no other thickness was tried.", "The values leave out spin–orbit coupling."], "structure": {"cell": {"a": 5.44, "c": 4.299}, "sites": [["W", "1a", 0, 0, 0], ["Ru", "1d", "1/3", "2/3", 0.5], ["Ru", "3j", 0.4966, 0.5034, 0], ["Ru", "3k", 0.8309, 0.1691, 0.5]], "relaxed_in": "r²SCAN", "starting_structure": "an ordered model of a disordered alloy, made by putting other elements into a structure from the Materials Project or the Crystallography Open Database and relaxing it with the learned potential PET-OMat", "slab": {"atoms": 24, "thickness_A": 14.1, "surface_cell": {"a": 4.3, "b": 5.44, "gamma": 90.0}}}, "values": {"mean_surface_energy_J_per_m2": 2.99, "work_function_eV": [4.71, 4.7], "mean_tensile_surface_stress_averaged_over_directions_N_per_m": 3.6, "outer_atoms_move_out_from_slab_middle_A": [{"Ru": -0.07}, {"Ru": -0.1}]}, "ground_state": {"method": "r²SCAN", "program": "dft", "energy_above_hull_meV_per_atom": 0, "magnetic_order": "none"}, "run_times": {"this_property": ["The learned potential PET-OMat, first guess at the structure, which DFT may not use (8 atoms): 12 s on 4 vCPUs (AMD EPYC).", "The learned potential PET-OMat, screening and relaxations of candidate slabs, 3 runs (at most 112 atoms): from 49 s (1 face) to 2.4 min (12 faces) on 16 vCPUs (AMD EPYC), summing to 4.2 min.", "r²SCAN relaxation in a fixed cell, 4 runs (cell with vacuum): from 25 s (24 atoms, 49 k-points, 5 steps) to 79 s (32 atoms, 49 k-points, 7 steps) on 16 vCPUs (AMD EPYC), summing to 3.4 min.", "r²SCAN single point, 4 runs (cell with vacuum): from 18 s (24 atoms, 100 k-points) to 56 s (32 atoms, 100 k-points) on 16 vCPUs (AMD EPYC), summing to 2.7 min.", "r²SCAN single point, 3 runs (8 atoms): from 20 s (1,600 k-points) to 2.4 min (2,100 k-points) on 4 vCPUs, summing to 3.9 min.", "Together these used 3.0 vCPU-hours.", "These runs were for 4 cuts of its faces together."]}}